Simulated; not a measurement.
{"material": "amorphous SiO₂/largely crystalline HfO₂ with an oxide layer of V", "family": "dipole layers between amorphous silica and largely crystalline hafnia", "design": {"dopant": "V", "codopant": null, "share": 50}, "added_cations_1e14_per_cm2": {"V": 7.26}, "method": "Learned potentials made this structure. NEP89 quenched the two films, and PET-MAD relaxed them, and then, with every mass set to 25 u, melted the middle of the stack at 5000 K, held it at 3200 K for 4.5 ps, cooled it to 1400 K in 9 ps and then to 100 K, and relaxed it. r²SCAN at 500 eV (PAW, Γ point, dipole correction) then relaxed it for up to 12 steps, towards 0.12 eV/Å. Atoms tagged 0 stayed where the potentials put them, and those tagged 2 moved as one body. The undoped stacks' and crystalline oxides' values were calculated beforehand in the DFT code, with the same PAW files. A threshold shift is the vacuum step of a blank, which is the same stack with a layer of HfO₂, less this stack's.", "check_against_measurements": "This method missed its check: for six elements, differences between mean shifts were 0.32 V off, where 0.25 was allowed and predicting no change gives 0.44. That supports a large change's direction, and not its size. The other quantities are unchecked. No measured shift was compared for V.", "limits": "There is no silicon channel, gate metal or fixed charge, and the layer was put at the interface by hand. The potentials have no explicit long-range electrostatics. PET-MAD's energies favour large dipoles more than r²SCAN's do, so it probably exaggerates differences between layers. The slab's free faces can set its gap. The melt's height is fixed by an assumed volume for each oxide, which the added thickness mostly repeats.", "note": "This is one small glass. Its step scatters from glass to glass by 0.6 to 1.2 V, depending on the layer, so only the mean of many is a prediction. A state's shares are as the DFT code divides it among the atoms, and another division would give other shares.", "zero_of_the_shifts": "The blank only adds HfO₂ to HfO₂, which should shift nothing, yet its vacuum step lies 0.26 ± 0.05 V from that of the stack with no layer, for an unknown cause. So the zero of these shifts is unsure by about that much, and those from the blank were mostly more negative than the measured ones.", "threshold_shift_of_all_cells_V": {"mean": -0.254, "standard_error": 0.067, "cells": 125, "mean_from_the_stack_with_no_layer": 0.003}, "r2SCAN": {"vacuum_step_hafnia_less_silica_eV": -1.499, "slab_gap_eV": 2.011, "highest_filled_state_shares": {"O": 0.94, "Si": 0.0, "Hf": 0.05, "V": 0.01}, "lowest_empty_state_shares": {"O": 0.26, "Si": 0.0, "Hf": 0.01, "V": 0.73}, "threshold_shift_V": 0.269, "largest_force_left_eV_per_angstrom": 0.115, "dopants": {"V": {"effective_coordination_number": 3.64, "oxygen_bond_angstrom": 1.703, "share_of_its_oxygens_on_Si": 0.22, "share_of_its_oxygens_on_Hf": 0.44}}, "Si_O_Si_bridges": 45, "oxygens_on_one_Si": 6, "O_O_bonds": 0}, "structure_from_the_learned_potentials": {"cell_angstrom": [10.5, 10.5, 30.0], "elements": "O Si O O Si Si O O O O O Si O Si O Si O O Si O O O O Si Si O Si O Si O Si O O O Si Si O O Si O O O Si O Si O Si Si Si O O O Si Si O O O Si O O O O O O O Si O O O O O O O O O Hf Hf O O O O O O O O Hf O O O O O O O Hf O O O O O O Hf Hf O O O O Hf O Hf Hf O O O Hf Hf O O O O Hf O O O Hf O Hf O O O Hf Hf Hf O Hf O Hf O Hf Hf Hf Hf O O Hf O V O O O O O O O V V O V O O O O V O O V O O O V O O V", "tags": "1000001100100110001011011011110010101011100100010011000011100010000010102122111222221221122212122111122111111221111212211121222222222211112211111111111111111111111111111111", "positions_angstrom": [[8.395, 9.464, 9.603], [5.124, 1.172, 6.211], [5.323, 3.706, 8.549], [8.865, 1.651, 5.914], [7.66, 2.62, 6.433], [10.136, 1.412, 6.884], [7.564, 9.014, 17.157], [3.784, 0.37, 10.437], [8.237, 4.099, 6.181], [4.528, 6.225, 8.555], [0.105, 8.193, 12.448], [8.641, 9.618, 8.041], [7.549, 8.554, 5.19], [0.851, 0.355, 11.156], [0.904, 1.755, 10.268], [0.167, 6.698, 8.575], [8.772, 8.165, 7.339], [3.753, 8.69, 9.016], [2.882, 10.0, 9.398], [9.89, 0.076, 7.763], [10.292, 4.166, 10.085], [3.239, 3.091, 12.315], [0.75, 8.021, 7.779], [9.633, 7.264, 11.549], [1.262, 9.031, 13.228], [2.434, 0.303, 8.075], [7.243, 8.693, 10.453], [8.118, 7.844, 11.51], [2.93, 4.5, 11.506], [3.247, 4.354, 9.94], [5.025, 7.752, 8.6], [9.002, 6.321, 5.371], [5.955, 1.811, 10.29], [10.246, 2.674, 7.913], [8.983, 1.758, 11.84], [6.013, 2.256, 8.746], [1.648, 10.472, 12.539], [3.163, 4.462, 7.152], [10.189, 2.644, 9.55], [1.4, 4.794, 11.97], [6.175, 9.785, 10.925], [3.552, 1.296, 5.831], [1.809, 5.321, 6.85], [2.629, 8.128, 13.194], [9.44, 5.14, 6.399], [1.423, 5.681, 8.403], [2.34, 0.419, 6.465], [10.347, 4.432, 11.695], [8.935, 7.883, 5.731], [7.305, 10.165, 7.317], [1.458, 9.72, 10.148], [9.807, 3.073, 12.427], [4.047, 4.688, 8.544], [1.264, 8.144, 6.23], [5.156, 1.198, 7.849], [0.493, 4.634, 6.129], [6.315, 7.711, 9.573], [5.244, 0.586, 11.103], [8.808, 2.095, 10.24], [9.471, 5.82, 7.877], [0.996, 1.225, 6.06], [10.416, 8.448, 5.326], [9.516, 5.746, 12.131], [2.024, 6.709, 5.983], [6.22, 2.295, 5.721], [6.49, 9.203, 6.268], [7.465, 2.416, 8.037], [5.609, 8.139, 7.124], [10.268, 7.145, 10.056], [2.268, 9.375, 5.943], [9.838, 0.369, 11.764], [5.518, 10.246, 5.534], [4.439, 5.072, 24.76], [0.106, 3.289, 19.042], [6.924, 10.321, 22.993], [8.398, 3.322, 24.38], [9.56, 6.667, 20.693], [8.428, 8.338, 20.646], [3.867, 4.428, 14.609], [1.674, 3.318, 22.994], [4.441, 8.57, 24.757], [6.921, 3.322, 22.997], [9.646, 3.33, 22.792], [4.442, 1.571, 24.757], [3.619, 4.876, 17.166], [5.809, 5.072, 23.287], [4.399, 10.323, 22.8], [2.474, 0.121, 19.901], [0.767, 9.297, 14.742], [1.674, 6.818, 22.996], [1.999, 1.566, 24.807], [9.694, 1.574, 24.746], [8.456, 5.093, 20.994], [0.56, 5.069, 23.279], [10.459, 10.309, 19.237], [7.253, 8.573, 24.808], [1.998, 5.066, 24.809], [7.902, 3.506, 19.003], [8.434, 6.564, 18.752], [5.608, 8.674, 21.124], [1.25, 1.546, 19.056], [0.563, 8.567, 23.277], [4.395, 6.824, 22.802], [5.519, 5.062, 21.214], [1.173, 8.53, 17.504], [0.196, 1.574, 21.109], [6.767, 1.662, 19.333], [3.296, 5.377, 20.052], [7.22, 8.287, 19.009], [0.564, 1.568, 23.276], [7.254, 1.57, 24.807], [0.718, 6.758, 19.43], [5.641, 7.154, 18.972], [9.204, 10.363, 20.755], [4.23, 3.542, 20.729], [1.999, 8.57, 24.808], [3.242, 8.312, 20.212], [6.923, 6.821, 22.998], [1.676, 10.319, 22.991], [1.479, 4.834, 19.377], [6.441, 5.146, 17.179], [5.315, 2.782, 16.417], [9.692, 5.074, 24.753], [9.363, 3.35, 20.701], [9.694, 8.57, 24.748], [8.4, 6.82, 24.381], [4.394, 3.327, 22.802], [9.646, 6.822, 22.792], [7.252, 5.071, 24.81], [3.144, 3.317, 24.386], [8.4, 10.32, 24.378], [5.811, 1.571, 23.286], [9.65, 10.322, 22.792], [3.146, 10.318, 24.383], [0.323, 8.62, 21.216], [4.141, 1.007, 16.827], [5.276, 1.608, 20.995], [4.622, 6.845, 20.607], [3.146, 6.817, 24.386], [5.812, 8.572, 23.285], [4.342, 10.2, 20.502], [8.136, 1.72, 20.846], [0.469, 4.917, 21.139], [1.387, 8.746, 19.536], [3.765, 5.731, 12.183], [7.394, 0.047, 16.371], [0.773, 0.628, 17.01], [7.424, 10.268, 19.615], [8.326, 0.311, 15.046], [6.911, 9.382, 13.391], [2.437, 3.014, 20.096], [5.85, 0.261, 15.502], [1.553, 3.558, 14.975], [6.647, 0.375, 13.733], [5.11, 4.077, 17.39], [3.548, 1.715, 14.855], [3.429, 6.648, 13.696], [3.097, 9.905, 16.311], [5.218, 0.821, 12.715], [9.029, 4.696, 16.832], [5.256, 3.293, 18.963], [2.178, 4.894, 15.976], [2.773, 2.0, 17.724], [1.161, 5.071, 17.257], [3.039, 3.076, 14.083], [5.043, 0.359, 18.648], [4.784, 7.093, 14.335], [2.158, 6.323, 15.057], [1.385, 9.741, 16.344], [7.503, 1.347, 17.455], [7.695, 1.49, 12.742], [8.024, 4.969, 18.001]]}, "structure_after_r2SCAN": {"cell_angstrom": [10.5, 10.5, 30.0], "elements": "O Si O O Si Si O O O O O Si O Si O Si O O Si O O O O Si Si O Si O Si O Si O O O Si Si O O Si O O O Si O Si O Si Si Si O O O Si Si O O O Si O O O O O O O Si O O O O O O O O O Hf Hf O O O O O O O O Hf O O O O O O O Hf O O O O O O Hf Hf O O O O Hf O Hf Hf O O O Hf Hf O O O O Hf O O O Hf O Hf O O O Hf Hf Hf O Hf O Hf O Hf Hf Hf Hf O O Hf O V O O O O O O O V V O V O O O O V O O V O O O V O O V", "tags": "1000001100100110001011011011110010101011100100010011000011100010000010102122111222221221122212122111122111111221111212211121222222222211112211111111111111111111111111111111", "positions_angstrom": [[8.398, 9.466, 9.604], [5.124, 1.172, 6.211], [5.323, 3.706, 8.549], [8.865, 1.651, 5.914], [7.66, 2.62, 6.433], [10.136, 1.412, 6.884], [8.015, 9.319, 17.098], [3.81, 0.355, 10.447], [8.237, 4.099, 6.181], [4.528, 6.225, 8.555], [0.156, 8.26, 12.474], [8.641, 9.618, 8.041], [7.549, 8.554, 5.19], [0.868, 0.386, 11.147], [0.946, 1.776, 10.251], [0.167, 6.698, 8.575], [8.772, 8.165, 7.339], [3.753, 8.69, 9.016], [2.891, 10.004, 9.4], [9.89, 0.076, 7.763], [10.409, 4.21, 10.092], [3.367, 3.2, 12.349], [0.75, 8.021, 7.779], [9.696, 7.312, 11.568], [1.4, 9.054, 13.188], [2.434, 0.303, 8.075], [7.264, 8.679, 10.463], [8.161, 7.843, 11.513], [3.019, 4.56, 11.478], [3.23, 4.323, 9.912], [5.025, 7.752, 8.6], [9.002, 6.321, 5.371], [5.985, 1.786, 10.281], [10.246, 2.674, 7.913], [9.065, 1.869, 11.858], [6.013, 2.256, 8.746], [1.694, 10.522, 12.512], [3.163, 4.462, 7.152], [10.245, 2.692, 9.549], [1.511, 4.877, 11.986], [6.204, 9.764, 10.971], [3.552, 1.296, 5.831], [1.809, 5.321, 6.85], [2.739, 8.132, 12.972], [9.44, 5.14, 6.399], [1.423, 5.681, 8.403], [2.34, 0.419, 6.465], [10.464, 4.496, 11.698], [8.935, 7.883, 5.731], [7.305, 10.165, 7.317], [1.462, 9.735, 10.148], [9.95, 3.138, 12.441], [4.047, 4.688, 8.544], [1.264, 8.144, 6.23], [5.156, 1.198, 7.849], [0.493, 4.634, 6.129], [6.313, 7.72, 9.581], [5.277, 0.568, 11.101], [8.86, 2.197, 10.264], [9.471, 5.82, 7.877], [0.996, 1.225, 6.06], [10.416, 8.448, 5.326], [9.621, 5.793, 12.153], [2.024, 6.709, 5.983], [6.22, 2.295, 5.721], [6.49, 9.203, 6.268], [7.465, 2.416, 8.037], [5.609, 8.139, 7.124], [10.3, 7.171, 10.06], [2.268, 9.375, 5.943], [9.862, 0.448, 11.778], [5.518, 10.246, 5.534], [4.858, 5.409, 24.77], [0.583, 3.615, 19.064], [7.343, 10.658, 23.002], [8.818, 3.658, 24.389], [10.007, 7.0, 20.697], [8.866, 8.658, 20.635], [4.216, 4.734, 14.48], [2.093, 3.655, 23.003], [4.86, 8.907, 24.766], [7.34, 3.659, 23.007], [10.065, 3.667, 22.802], [4.861, 1.908, 24.767], [4.234, 5.234, 17.03], [6.228, 5.409, 23.297], [4.818, 10.66, 22.81], [2.923, 0.441, 19.926], [1.142, 9.318, 14.758], [2.093, 7.155, 23.006], [2.418, 1.903, 24.817], [10.113, 1.91, 24.755], [8.902, 5.412, 20.913], [0.979, 5.405, 23.288], [10.924, 10.642, 19.218], [7.672, 8.909, 24.818], [2.417, 5.403, 24.818], [8.389, 3.77, 18.983], [8.934, 6.906, 18.716], [6.053, 9.005, 21.137], [1.709, 1.866, 19.076], [0.982, 8.904, 23.286], [4.814, 7.16, 22.811], [5.973, 5.394, 21.224], [1.657, 8.793, 17.544], [0.646, 1.893, 21.116], [7.238, 1.955, 19.31], [3.797, 5.692, 20.0], [7.71, 8.592, 18.95], [0.983, 1.904, 23.286], [7.673, 1.907, 24.817], [1.189, 7.081, 19.494], [6.134, 7.459, 18.967], [9.666, 10.672, 20.748], [4.719, 3.86, 20.712], [2.418, 8.906, 24.817], [3.711, 8.634, 20.2], [7.342, 7.158, 23.007], [2.095, 10.656, 23.0], [1.949, 5.157, 19.449], [7.048, 5.364, 17.097], [5.742, 3.045, 16.369], [10.111, 5.41, 24.763], [9.811, 3.652, 20.706], [10.113, 8.907, 24.758], [8.819, 7.156, 24.39], [4.813, 3.663, 22.812], [10.066, 7.159, 22.801], [7.671, 5.408, 24.82], [3.563, 3.654, 24.396], [8.819, 10.656, 24.387], [6.23, 1.907, 23.295], [10.069, 10.659, 22.801], [3.565, 10.654, 24.393], [0.756, 8.983, 21.219], [4.564, 1.276, 16.855], [5.743, 1.934, 20.994], [5.096, 7.172, 20.595], [3.565, 7.154, 24.396], [6.231, 8.908, 23.295], [4.784, 10.519, 20.534], [8.586, 2.019, 20.848], [0.902, 5.243, 21.176], [1.851, 9.072, 19.551], [3.925, 5.799, 12.023], [7.828, 0.35, 16.31], [1.186, 0.828, 16.894], [7.92, 10.58, 19.555], [8.731, 0.596, 14.989], [7.19, 9.609, 13.386], [2.909, 3.329, 20.131], [6.21, 0.498, 15.51], [1.966, 3.872, 15.091], [6.757, 0.568, 13.702], [5.664, 4.366, 17.329], [3.947, 1.997, 14.874], [3.719, 6.768, 13.522], [3.527, 10.19, 16.278], [5.29, 0.855, 12.706], [9.662, 5.004, 16.932], [5.722, 3.608, 18.924], [2.696, 5.232, 15.995], [3.18, 2.28, 17.715], [1.778, 5.425, 17.347], [3.357, 3.322, 14.116], [5.474, 0.665, 18.666], [5.107, 7.372, 13.913], [2.62, 6.647, 15.082], [1.815, 9.932, 16.304], [7.904, 1.66, 17.395], [7.749, 1.729, 12.754], [8.576, 5.264, 18.026]]}, "run_times": ["melt and quench of 2 cells with the learned potential PET-MAD, 64 runs (172 atoms): 2,081 to 5,936 s each on 4 vCPUs (AMD EPYC, Intel Xeon).", "r²SCAN relaxation, 128 runs (172 atoms): 104 to 733 s each on 16 vCPUs (AMD EPYC, Intel Xeon).", "HSE06 single point, 4 runs (172 atoms): 557 to 805 s each on 16 vCPUs (AMD EPYC)."]}